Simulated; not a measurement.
{"formula": "CH3LiO3", "space_group": "Pna2_1", "property": "effective masses", "method": {"name": "r²SCAN+rVV10 without spin–orbit coupling or phonons, as the bare bands' conductivity masses, averaged over each edge's carriers at 300 K", "program": "The DFT code and BoltzTraP2 26.3.1"}, "notes": ["A carrier's mass is the harmonic mean over directions.", "The distance to the next band is the least at one k-point, among the states within 0.1 eV of the edge.", "Coordinates of k are in the reciprocal axes of the conventional cell.", "The remaining notes are on the crystal's structure and ground state.", "The gap in r²SCAN+rVV10 is typically 20 to 30% too narrow, by our tests."], "caution": "Some of these results are doubtful; see the notes after them.", "values": {"electron_mass_mₑ": 3.5, "electron_masses_by_direction_mₑ": {"along b": 2.9, "along a": 3.5, "along c": 4.5}, "electron_density_of_states_mass_mₑ": 3.3, "effective_density_of_conduction_states_at_300_K_per_cm3": 1.5e+20, "conduction_bottom_at": "Γ", "distance_to_the_next_conduction_band_eV": 0.02, "hole_mass_mₑ": 11, "hole_masses_by_direction_mₑ": {"along c": 6.8, "along a": 14, "along b": 20}, "hole_density_of_states_mass_mₑ": 14, "effective_density_of_valence_states_at_300_K_per_cm3": 1.4e+21, "valence_top_at": "near k = (0.44, 0, 0)", "distance_to_the_next_valence_band_eV": 0.0}, "structure": {"cell": {"a": 9.917, "b": 6.206, "c": 4.759}, "sites": [["Li", "4a", 0.0515, 0.114, 0], ["H", "4a", 0.0196, 0.5197, 0.3843], ["H", "4a", 0.1275, 0.6038, 0.6046], ["H", "4a", 0.2087, 0.6482, 0.1068], ["C", "4a", 0.2008, 0.1083, 0.4821], ["O", "4a", 0.0301, 0.6055, 0.5561], ["O", "4a", 0.0917, 0.0815, 0.6115], ["O", "4a", 0.2142, 0.0943, 0.2199]], "relaxed_in": "r²SCAN+rVV10", "starting_structure": "a calculated one from the Materials Project"}, "ground_state": {"method": "r²SCAN+rVV10", "program": "dft", "energy_above_hull_meV_per_atom": 68, "magnetic_order": "none"}, "notes_on_the_results": {"on_the_method": {"known_error": "We have no test on bands as narrow as its electrons' and holes', whose masses depend strongly on the functional, and whose real carriers often hop as small polarons."}}, "run_times": {"this_property": ["r²SCAN+rVV10 single point with band energies, 5 runs (32 atoms, 36 k-points): from 13 s (bands at 42 k-points) to 38 s (bands at 320 k-points) on 16 vCPUs (AMD EPYC), summing to 2.0 min.", "r²SCAN+rVV10 single point with band energies (32 atoms, 36 k-points, bands at 1 k-point): 13 s on 4 vCPUs (AMD EPYC).", "BoltzTraP2, band interpolation and Boltzmann transport (32 atoms, 12 bands, 327 irreducible k-points): 7 s on 4 vCPUs (AMD EPYC).", "Together these used 33 vCPU-minutes."]}}